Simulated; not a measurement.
{"material": "amorphous Si₀.₅Ta₀.₅O₁.₉₃N₀.₂₁ on 4H-SiC", "family": "amorphous insulators on GaN and silicon carbide", "design": {"channel": "4H-SiC", "host": "Ta", "guest": "Si", "share": 0.5, "nitrogen": 0.1}, "what": "one periodic stack of amorphous Si₀.₅Ta₀.₅O₁.₉₃N₀.₂₁ and 4H-SiC(0001), with two interfaces", "formula": "Ta16C120H24N8O72Si136", "method": "Quenched from the melt with the learned potential PET-MAD, and partly relaxed in r²SCAN with the channel's inner planes held. The barriers use this stack's line-up, HSE06 edges for the channel, and dielectric-dependent PBE0 edges for the vibrating glass. The channel is two mirrored halves, whose backs are capped with hydrogen and face each other across a gap.", "check_against_measurements": {"summary": "Barriers for holes were compared with 18 photoemission values from three groups, mostly of simple oxides on GaN. A change of insulator within one group's values was 0.63 eV off, against 1.03 eV for predicting no change, but among the metal oxides alone it was hardly better than predicting no change. Barriers for electrons failed the same check (1.6 eV off, no better than no change), and oxynitrides, the interface's own dipole and the other properties are unchecked.", "properties": {"barrier for holes": {"bar": "missed, with an error in a change of 0.63 eV, where 0.5 was allowed and predicting no change gives 1.03", "least_change_taken_as_resolved": "0.65 eV"}}, "failed": {"barrier for electrons": "an error in a change of 1.63 eV, against a bar of 0.50 and 1.60 for predicting no change"}}, "known_limit": "Against 12 measured cases on GaN and SiC, ten of this method's conduction edges were within about 0.8 eV, as often high as low. MgO's was about 3 eV too low, and that of an oxide of Al and Ti 1.5 eV too high. So a change in the barrier for electrons between insulators was no better than predicting none.", "caveats": ["By our own rule, a cell is partly crystallised if its cations' strongest Bragg peak is over half a perfect crystal's. Glassy ones have 0.15 to 0.4 of it, and some lie between.", "The hybrid's gaps of these glasses can miss those of real films by about 2 eV either way. Silica's is 9.9 eV against a measured 8.9 (Afanas'ev and Stesmans, 2000), and MgO's barriers on GaN are 2.3 eV for holes and 0.1 for electrons, against a measured 1.2 and 2.8 (Supardan and colleagues, 2019)."], "against_photoemission": "This very pair wasn't compared. In the check's SiO₂ on 4H-SiC, the insulator's conduction edge over the channel's valence edge is 0.13 eV above one group's measured value, and the barrier for holes is 0.88 eV above one group's measured value. Nitrogen moves the valence edge, and this design may miss by another amount.", "quench_ps": 13.8, "partly_crystallised": false, "strongest_bragg_peak_of_the_cations": 0.303, "barriers_ev": {"electrons": 0.562, "holes": 2.46}, "r2scan_gap_at_one_k_point_ev": 2.625, "largest_force_left_ev_angstrom": 0.151, "structure_from_learned_potential": {"lattice_angstrom": [[9.228, 5.328, 0.0], [-9.228, 5.328, 0.0], [0.0, 0.0, 45.956]], "sites_fractional": [["Si", 0.0024, 0.5, 0.5963], ["Si", 0.1677, 0.8391, 0.5974], ["Si", 0.9955, 0.9976, 0.5967], ["Si", 0.1687, 0.3333, 0.598], ["Si", 0.3316, 0.6652, 0.597], ["Si", 0.3334, 0.1689, 0.5953], ["Si", 0.5021, 0.4994, 0.5945], ["Si", 0.669, 0.8323, 0.5969], ["Si", 0.5022, 0.0037, 0.5963], ["Si", 0.6667, 0.331, 0.5966], ["Si", 0.8311, 0.6639, 0.5961], ["Si", 0.8311, 0.1668, 0.5959], ["C", 0.1673, 0.6703, 0.5832], ["C", 0.3343, 0.0016, 0.5829], ["C", 0.164, 0.1658, 0.5833], ["C", 0.3335, 0.4997, 0.5828], ["C", 0.4999, 0.8328, 0.5845], ["C", 0.5014, 0.3326, 0.5818], ["C", 0.6675, 0.667, 0.5817], ["C", 0.8318, 0.0003, 0.5826], ["C", 0.6667, 0.1673, 0.5814], ["C", 0.8342, 0.4988, 0.5833], ["C", 0.9986, 0.8322, 0.5831], ["C", 0.0018, 0.3328, 0.5832], ["Si", 0.1667, 0.6677, 0.5419], ["Si", 0.3335, 0.0002, 0.5417], ["Si", 0.1657, 0.1668, 0.5419], ["Si", 0.3329, 0.4997, 0.5417], ["Si", 0.5, 0.8331, 0.5422], ["Si", 0.5004, 0.3329, 0.5412], ["Si", 0.6669, 0.667, 0.5412], ["Si", 0.833, 0.0001, 0.5416], ["Si", 0.6666, 0.167, 0.5412], ["Si", 0.8335, 0.4996, 0.5418], ["Si", 0.9997, 0.8329, 0.5418], ["Si", 0.0005, 0.333, 0.5419], ["C", 0.1667, 0.5, 0.528], ["C", 0.3333, 0.8333, 0.528], ["C", 0.1667, 1.0, 0.528], ["C", 0.3333, 0.3333, 0.528], ["C", 0.5, 0.6667, 0.528], ["C", 0.5, 0.1667, 0.528], ["C", 0.6667, 0.5, 0.528], ["C", 0.8333, 0.8333, 0.528], ["C", 0.6667, 1.0, 0.528], ["C", 0.8333, 0.3333, 0.528], ["C", 0.0, 0.6667, 0.528], ["C", 0.0, 0.1667, 0.528], ["Si", 0.1667, 0.5, 0.4867], ["Si", 0.3333, 0.8333, 0.4867], ["Si", 0.1667, 1.0, 0.4867], ["Si", 0.3333, 0.3333, 0.4867], ["Si", 0.5, 0.6667, 0.4867], ["Si", 0.5, 0.1667, 0.4867], ["Si", 0.6667, 0.5, 0.4867], ["Si", 0.8333, 0.8333, 0.4867], ["Si", 0.6667, 1.0, 0.4867], ["Si", 0.8333, 0.3333, 0.4867], ["Si", 0.0, 0.6667, 0.4867], ["Si", 0.0, 0.1667, 0.4867], ["C", 0.1667, 0.6667, 0.473], ["C", 0.3333, 0.0, 0.473], ["C", 0.1667, 0.1667, 0.473], ["C", 0.3333, 0.5, 0.473], ["C", 0.5, 0.8333, 0.473], ["C", 0.5, 0.3333, 0.473], ["C", 0.6667, 0.6667, 0.473], ["C", 0.8333, 0.0, 0.473], ["C", 0.6667, 0.1667, 0.473], ["C", 0.8333, 0.5, 0.473], ["C", 0.0, 0.8333, 0.473], ["C", 0.0, 0.3333, 0.473], ["Si", 0.1667, 0.6667, 0.4319], ["Si", 0.3333, 0.0, 0.4319], ["Si", 0.1667, 0.1667, 0.4319], ["Si", 0.3333, 0.5, 0.4319], ["Si", 0.5, 0.8333, 0.4319], ["Si", 0.5, 0.3333, 0.4319], ["Si", 0.6667, 0.6667, 0.4319], ["Si", 0.8333, 0.0, 0.4319], ["Si", 0.6667, 0.1667, 0.4319], ["Si", 0.8333, 0.5, 0.4319], ["Si", 0.0, 0.8333, 0.4319], ["Si", 0.0, 0.3333, 0.4319], ["C", 1.0, 0.5, 0.4184], ["C", 0.1667, 0.8333, 0.4184], ["C", 0.0, 0.0, 0.4184], ["C", 0.1667, 0.3333, 0.4184], ["C", 0.3333, 0.6667, 0.4184], ["C", 0.3333, 0.1667, 0.4184], ["C", 0.5, 0.5, 0.4184], ["C", 0.6667, 0.8333, 0.4184], ["C", 0.5, 1.0, 0.4184], ["C", 0.6667, 0.3333, 0.4184], ["C", 0.8333, 0.6667, 0.4184], ["C", 0.8333, 0.1667, 0.4184], ["Si", 1.0, 0.5, 0.3772], ["Si", 0.1667, 0.8333, 0.3772], ["Si", 0.0, 0.0, 0.3772], ["Si", 0.1667, 0.3333, 0.3772], ["Si", 0.3333, 0.6667, 0.3772], ["Si", 0.3333, 0.1667, 0.3772], ["Si", 0.5, 0.5, 0.3772], ["Si", 0.6667, 0.8333, 0.3772], ["Si", 0.5, 1.0, 0.3772], ["Si", 0.6667, 0.3333, 0.3772], ["Si", 0.8333, 0.6667, 0.3772], ["Si", 0.8333, 0.1667, 0.3772], ["C", 0.1667, 0.6667, 0.3634], ["C", 0.3333, 0.0, 0.3634], ["C", 0.1667, 0.1667, 0.3634], ["C", 0.3333, 0.5, 0.3634], ["C", 0.5, 0.8333, 0.3634], ["C", 0.5, 0.3333, 0.3634], ["C", 0.6667, 0.6667, 0.3634], ["C", 0.8333, 0.0, 0.3634], ["C", 0.6667, 0.1667, 0.3634], ["C", 0.8333, 0.5, 0.3634], ["C", 0.0, 0.8333, 0.3634], ["C", 0.0, 0.3333, 0.3634], ["H", 0.1667, 0.6667, 0.3402], ["H", 0.3333, 0.0, 0.3402], ["H", 0.1667, 0.1667, 0.3402], ["H", 0.3333, 0.5, 0.3402], ["H", 0.5, 0.8333, 0.3402], ["H", 0.5, 0.3333, 0.3402], ["H", 0.6667, 0.6667, 0.3402], ["H", 0.8333, 0.0, 0.3402], ["H", 0.6667, 0.1667, 0.3402], ["H", 0.8333, 0.5, 0.3402], ["H", 0.0, 0.8333, 0.3402], ["H", 0.0, 0.3333, 0.3402], ["Si", 0.0045, 0.5037, 0.9989], ["Si", 0.1703, 0.8385, 0.9995], ["Si", 0.9995, 0.0048, 0.9994], ["Si", 0.1657, 0.3345, 0.001], ["Si", 0.3347, 0.6742, 0.998], ["Si", 0.3343, 0.1717, 0.0], ["Si", 0.5015, 0.5057, 0.0019], ["Si", 0.6709, 0.8358, 0.9993], ["Si", 0.5, 0.0048, 0.0004], ["Si", 0.6617, 0.3364, 0.9987], ["Si", 0.8326, 0.6671, 0.0004], ["Si", 0.8347, 0.1716, 0.0014], ["C", 0.1683, 0.6705, 0.0132], ["C", 0.3341, 0.0051, 0.0139], ["C", 0.1668, 0.1681, 0.0137], ["C", 0.3328, 0.5055, 0.0126], ["C", 0.5027, 0.8369, 0.0125], ["C", 0.4988, 0.3371, 0.0146], ["C", 0.6682, 0.6697, 0.0145], ["C", 0.8337, 0.0031, 0.014], ["C", 0.6662, 0.1715, 0.013], ["C", 0.8342, 0.5002, 0.0122], ["C", 0.001, 0.8367, 0.0127], ["C", 0.0017, 0.3382, 0.0144], ["Si", 0.167, 0.6672, 0.0544], ["Si", 0.3333, 0.0009, 0.0548], ["Si", 0.1665, 0.1664, 0.0548], ["Si", 0.333, 0.5014, 0.0545], ["Si", 0.5004, 0.8337, 0.0542], ["Si", 0.4999, 0.3337, 0.0551], ["Si", 0.6671, 0.6673, 0.0551], ["Si", 0.8333, 0.0002, 0.0548], ["Si", 0.6663, 0.1676, 0.0545], ["Si", 0.8335, 0.4997, 0.0542], ["Si", 0.0004, 0.8342, 0.0543], ["Si", 0.0004, 0.3345, 0.055], ["C", 0.1667, 0.5, 0.0684], ["C", 0.3333, 0.8333, 0.0684], ["C", 0.1667, 1.0, 0.0684], ["C", 0.3333, 0.3333, 0.0684], ["C", 0.5, 0.6667, 0.0684], ["C", 0.5, 0.1667, 0.0684], ["C", 0.6667, 0.5, 0.0684], ["C", 0.8333, 0.8333, 0.0684], ["C", 0.6667, 1.0, 0.0684], ["C", 0.8333, 0.3333, 0.0684], ["C", 0.0, 0.6667, 0.0684], ["C", 0.0, 0.1667, 0.0684], ["Si", 0.1667, 0.5, 0.1096], ["Si", 0.3333, 0.8333, 0.1096], ["Si", 0.1667, 1.0, 0.1096], ["Si", 0.3333, 0.3333, 0.1096], ["Si", 0.5, 0.6667, 0.1096], ["Si", 0.5, 0.1667, 0.1096], ["Si", 0.6667, 0.5, 0.1096], ["Si", 0.8333, 0.8333, 0.1096], ["Si", 0.6667, 1.0, 0.1096], ["Si", 0.8333, 0.3333, 0.1096], ["Si", 0.0, 0.6667, 0.1096], ["Si", 0.0, 0.1667, 0.1096], ["C", 0.1667, 0.6667, 0.1233], ["C", 0.3333, 0.0, 0.1233], ["C", 0.1667, 0.1667, 0.1233], ["C", 0.3333, 0.5, 0.1233], ["C", 0.5, 0.8333, 0.1233], ["C", 0.5, 0.3333, 0.1233], ["C", 0.6667, 0.6667, 0.1233], ["C", 0.8333, 0.0, 0.1233], ["C", 0.6667, 0.1667, 0.1233], ["C", 0.8333, 0.5, 0.1233], ["C", 0.0, 0.8333, 0.1233], ["C", 0.0, 0.3333, 0.1233], ["Si", 0.1667, 0.6667, 0.1644], ["Si", 0.3333, 0.0, 0.1644], ["Si", 0.1667, 0.1667, 0.1644], ["Si", 0.3333, 0.5, 0.1644], ["Si", 0.5, 0.8333, 0.1644], ["Si", 0.5, 0.3333, 0.1644], ["Si", 0.6667, 0.6667, 0.1644], ["Si", 0.8333, 0.0, 0.1644], ["Si", 0.6667, 0.1667, 0.1644], ["Si", 0.8333, 0.5, 0.1644], ["Si", 0.0, 0.8333, 0.1644], ["Si", 0.0, 0.3333, 0.1644], ["C", 1.0, 0.5, 0.1779], ["C", 0.1667, 0.8333, 0.1779], ["C", 0.0, 0.0, 0.1779], ["C", 0.1667, 0.3333, 0.1779], ["C", 0.3333, 0.6667, 0.1779], ["C", 0.3333, 0.1667, 0.1779], ["C", 0.5, 0.5, 0.1779], ["C", 0.6667, 0.8333, 0.1779], ["C", 0.5, 1.0, 0.1779], ["C", 0.6667, 0.3333, 0.1779], ["C", 0.8333, 0.6667, 0.1779], ["C", 0.8333, 0.1667, 0.1779], ["Si", 1.0, 0.5, 0.2192], ["Si", 0.1667, 0.8333, 0.2192], ["Si", 0.0, 0.0, 0.2192], ["Si", 0.1667, 0.3333, 0.2192], ["Si", 0.3333, 0.6667, 0.2192], ["Si", 0.3333, 0.1667, 0.2192], ["Si", 0.5, 0.5, 0.2192], ["Si", 0.6667, 0.8333, 0.2192], ["Si", 0.5, 1.0, 0.2192], ["Si", 0.6667, 0.3333, 0.2192], ["Si", 0.8333, 0.6667, 0.2192], ["Si", 0.8333, 0.1667, 0.2192], ["C", 0.1667, 0.6667, 0.2329], ["C", 0.3333, 0.0, 0.2329], ["C", 0.1667, 0.1667, 0.2329], ["C", 0.3333, 0.5, 0.2329], ["C", 0.5, 0.8333, 0.2329], ["C", 0.5, 0.3333, 0.2329], ["C", 0.6667, 0.6667, 0.2329], ["C", 0.8333, 0.0, 0.2329], ["C", 0.6667, 0.1667, 0.2329], ["C", 0.8333, 0.5, 0.2329], ["C", 0.0, 0.8333, 0.2329], ["C", 0.0, 0.3333, 0.2329], ["H", 0.1667, 0.6667, 0.2562], ["H", 0.3333, 0.0, 0.2562], ["H", 0.1667, 0.1667, 0.2562], ["H", 0.3333, 0.5, 0.2562], ["H", 0.5, 0.8333, 0.2562], ["H", 0.5, 0.3333, 0.2562], ["H", 0.6667, 0.6667, 0.2562], ["H", 0.8333, 0.0, 0.2562], ["H", 0.6667, 0.1667, 0.2562], ["H", 0.8333, 0.5, 0.2562], ["H", 0.0, 0.8333, 0.2562], ["H", 0.0, 0.3333, 0.2562], ["O", 0.9115, 0.9193, 0.8511], ["Ta", 0.997, 0.1877, 0.9407], ["O", 0.8162, 0.1188, 0.9145], ["O", 0.5206, 0.0273, 0.6316], ["Ta", 0.8527, 0.8301, 0.9415], ["O", 0.9824, 0.7986, 0.9174], ["O", 0.1507, 0.3155, 0.9657], ["Si", 0.9665, 0.4793, 0.7919], ["O", 0.6876, 0.8264, 0.632], ["O", 0.2636, 0.0608, 0.6808], ["O", 0.6458, 0.7191, 0.7853], ["O", 0.2008, 0.6617, 0.7305], ["Si", 0.7937, 0.8439, 0.769], ["O", 0.1939, 0.8465, 0.9645], ["Ta", 0.9805, 0.8186, 0.8282], ["N", 0.9434, 0.5865, 0.7074], ["O", 0.8238, 0.6261, 0.8277], ["Ta", 0.2035, 0.3318, 0.8862], ["O", 0.5678, 0.3575, 0.8294], ["N", 0.1809, 0.3512, 0.6367], ["O", 0.3717, 0.1298, 0.7954], ["O", 0.8493, 0.1807, 0.9663], ["Ta", 0.1985, 0.1123, 0.7255], ["Ta", 0.3497, 0.8581, 0.9394], ["O", 0.9115, 0.8751, 0.7944], ["O", 0.7807, 0.4302, 0.8661], ["O", 0.2683, 0.9217, 0.9084], ["Si", 0.1124, 0.6323, 0.6991], ["N", 0.6673, 0.3222, 0.6346], ["O", 0.1341, 0.1903, 0.6935], ["O", 0.1483, 0.5202, 0.6813], ["Si", 0.6533, 0.0573, 0.8998], ["N", 0.441, 0.3963, 0.6821], ["O", 0.3227, 0.3089, 0.8574], ["N", 0.776, 0.9775, 0.752], ["Ta", 0.6398, 0.474, 0.6576], ["O", 0.1559, 0.1184, 0.8197], ["O", 0.2213, 0.4986, 0.8624], ["O", 0.5172, 0.918, 0.9139], ["O", 0.6443, 0.3568, 0.6904], ["Si", 0.0588, 0.1959, 0.8226], ["O", 0.6337, 0.4774, 0.7364], ["N", 0.9874, 0.011, 0.9611], ["O", 0.5156, 0.8991, 0.7198], ["O", 0.6117, 0.4195, 0.9098], ["O", 0.8628, 0.2148, 0.7235], ["Si", 0.2264, 0.5202, 0.8276], ["Si", 0.1682, 0.8978, 0.667], ["O", 0.5155, 0.4913, 0.6296], ["Si", 0.7212, 0.368, 0.898], ["O", 0.3424, 0.3703, 0.9154], ["Si", 0.266, 0.967, 0.7826], ["Ta", 0.8786, 0.0225, 0.8804], ["O", 0.7167, 0.6512, 0.6799], ["O", 0.9787, 0.9809, 0.6319], ["O", 0.0836, 0.3902, 0.9168], ["O", 0.0231, 0.508, 0.9633], ["Ta", 0.3691, 0.2818, 0.8178], ["O", 0.024, 0.4978, 0.6317], ["Si", 0.5258, 0.3657, 0.7113], ["Si", 0.1661, 0.5017, 0.6468], ["N", 0.1119, 0.1796, 0.7514], ["Ta", 0.4805, 0.3578, 0.9419], ["O", 0.6256, 0.1926, 0.8981], ["Si", 0.1073, 0.7957, 0.8986], ["Si", 0.6665, 0.1639, 0.6465], ["O", 0.6913, 0.8276, 0.9642], ["Ta", 0.9415, 0.1813, 0.76], ["O", 0.8144, 0.6527, 0.6319], ["O", 0.13, 0.6604, 0.9131], ["O", 0.3259, 0.1822, 0.6304], ["O", 0.3703, 0.8954, 0.7756], ["O", 0.4848, 0.0023, 0.9647], ["O", 0.8086, 0.166, 0.6313], ["O", 0.397, 0.2375, 0.7306], ["O", 0.4106, 0.6334, 0.759], ["O", 0.703, 0.0196, 0.8685], ["O", 0.44, 0.4378, 0.7908], ["Ta", 0.8404, 0.5993, 0.7378], ["O", 0.0158, 0.2111, 0.8557], ["O", 0.7806, 0.8581, 0.9056], ["O", 0.1756, 0.864, 0.6326], ["O", 0.3442, 0.1914, 0.9639], ["O", 0.504, 0.5082, 0.9656], ["O", 0.3384, 0.6972, 0.962], ["O", 0.9872, 0.3765, 0.7697], ["O", 0.6324, 0.3385, 0.9638], ["Ta", 0.8319, 0.8314, 0.6593], ["N", 0.0644, 0.1394, 0.9038], ["O", 0.209, 0.7901, 0.684], ["O", 0.8271, 0.6699, 0.9648], ["O", 0.8039, 0.9481, 0.6877], ["O", 0.8471, 0.7782, 0.742], ["O", 0.3907, 0.6305, 0.8155], ["O", 0.9343, 0.5885, 0.7721], ["O", 0.1963, 0.9627, 0.7506], ["O", 0.1103, 0.5596, 0.8131], ["O", 0.189, 0.3617, 0.8134], ["Si", 0.477, 0.6045, 0.7889], ["O", 0.3089, 0.6436, 0.6326], ["Ta", 0.7245, 0.0318, 0.7108], ["Ta", 0.3785, 0.78, 0.7463], ["Ta", 0.268, 0.2564, 0.6624], ["O", 0.8216, 0.3909, 0.8116], ["O", 0.6672, 0.1161, 0.6799], ["O", 0.8627, 0.4328, 0.9179], ["O", 0.0706, 0.7907, 0.8641], ["Si", 0.7428, 0.4498, 0.8334], ["Si", 0.0271, 0.5007, 0.928], ["O", 0.0044, 0.8527, 0.6767], ["O", 0.9218, 0.1411, 0.8018], ["O", 0.1504, 0.8606, 0.8062]]}, "structure_after_r2scan": {"lattice_angstrom": [[9.228, 5.328, 0.0], [-9.228, 5.328, 0.0], [0.0, 0.0, 45.956]], "sites_fractional": [["Si", 0.0017, 0.4985, 0.5961], ["Si", 0.1672, 0.8367, 0.5971], ["Si", 0.9949, 0.9955, 0.5967], ["Si", 0.1675, 0.3314, 0.5977], ["Si", 0.3306, 0.6633, 0.5971], ["Si", 0.3322, 0.1668, 0.5954], ["Si", 0.5014, 0.4976, 0.5947], ["Si", 0.668, 0.8305, 0.5967], ["Si", 0.5014, 0.0018, 0.5962], ["Si", 0.6664, 0.3293, 0.5964], ["Si", 0.8306, 0.6621, 0.5958], ["Si", 0.8305, 0.1651, 0.5957], ["C", 0.1668, 0.6687, 0.5832], ["C", 0.3337, 0.0002, 0.583], ["C", 0.1631, 0.1639, 0.5833], ["C", 0.3334, 0.4983, 0.5829], ["C", 0.499, 0.8312, 0.5846], ["C", 0.5005, 0.3309, 0.582], ["C", 0.6665, 0.6652, 0.5818], ["C", 0.8316, 0.9991, 0.5827], ["C", 0.6661, 0.1655, 0.5813], ["C", 0.8338, 0.4974, 0.5832], ["C", 0.9983, 0.8306, 0.5831], ["C", 0.0007, 0.3312, 0.5831], ["Si", 0.1667, 0.6675, 0.5419], ["Si", 0.3335, 0.0, 0.5417], ["Si", 0.1655, 0.1664, 0.5419], ["Si", 0.333, 0.4995, 0.5417], ["Si", 0.4997, 0.8327, 0.5422], ["Si", 0.5003, 0.3325, 0.5413], ["Si", 0.6667, 0.6667, 0.5413], ["Si", 0.833, 0.9999, 0.5417], ["Si", 0.6664, 0.1667, 0.5411], ["Si", 0.8335, 0.4994, 0.5417], ["Si", 0.9996, 0.8326, 0.5418], ["Si", 0.0003, 0.3326, 0.5418], ["C", 0.1667, 0.5, 0.528], ["C", 0.3333, 0.8333, 0.528], ["C", 0.1667, 1.0, 0.528], ["C", 0.3333, 0.3333, 0.528], ["C", 0.5, 0.6667, 0.528], ["C", 0.5, 0.1667, 0.528], ["C", 0.6667, 0.5, 0.528], ["C", 0.8333, 0.8333, 0.528], ["C", 0.6667, 1.0, 0.528], ["C", 0.8333, 0.3333, 0.528], ["C", 0.0, 0.6667, 0.528], ["C", 0.0, 0.1667, 0.528], ["Si", 0.1667, 0.5, 0.4867], ["Si", 0.3333, 0.8333, 0.4867], ["Si", 0.1667, 1.0, 0.4867], ["Si", 0.3333, 0.3333, 0.4867], ["Si", 0.5, 0.6667, 0.4867], ["Si", 0.5, 0.1667, 0.4867], ["Si", 0.6667, 0.5, 0.4867], ["Si", 0.8333, 0.8333, 0.4867], ["Si", 0.6667, 1.0, 0.4867], ["Si", 0.8333, 0.3333, 0.4867], ["Si", 0.0, 0.6667, 0.4867], ["Si", 0.0, 0.1667, 0.4867], ["C", 0.1667, 0.6667, 0.473], ["C", 0.3333, 0.0, 0.473], ["C", 0.1667, 0.1667, 0.473], ["C", 0.3333, 0.5, 0.473], ["C", 0.5, 0.8333, 0.473], ["C", 0.5, 0.3333, 0.473], ["C", 0.6667, 0.6667, 0.473], ["C", 0.8333, 0.0, 0.473], ["C", 0.6667, 0.1667, 0.473], ["C", 0.8333, 0.5, 0.473], ["C", 0.0, 0.8333, 0.473], ["C", 0.0, 0.3333, 0.473], ["Si", 0.1667, 0.6667, 0.4319], ["Si", 0.3333, 0.0, 0.4319], ["Si", 0.1667, 0.1667, 0.4319], ["Si", 0.3333, 0.5, 0.4319], ["Si", 0.5, 0.8333, 0.4319], ["Si", 0.5, 0.3333, 0.4319], ["Si", 0.6667, 0.6667, 0.4319], ["Si", 0.8333, 0.0, 0.4319], ["Si", 0.6667, 0.1667, 0.4319], ["Si", 0.8333, 0.5, 0.4319], ["Si", 0.0, 0.8333, 0.4319], ["Si", 0.0, 0.3333, 0.4319], ["C", 1.0, 0.5, 0.4184], ["C", 0.1667, 0.8333, 0.4184], ["C", 0.0, 0.0, 0.4184], ["C", 0.1667, 0.3333, 0.4184], ["C", 0.3333, 0.6667, 0.4184], ["C", 0.3333, 0.1667, 0.4184], ["C", 0.5, 0.5, 0.4184], ["C", 0.6667, 0.8333, 0.4184], ["C", 0.5, 1.0, 0.4184], ["C", 0.6667, 0.3333, 0.4184], ["C", 0.8333, 0.6667, 0.4184], ["C", 0.8333, 0.1667, 0.4184], ["Si", 1.0, 0.5, 0.3772], ["Si", 0.1667, 0.8333, 0.3772], ["Si", 0.0, 0.0, 0.3772], ["Si", 0.1667, 0.3333, 0.3772], ["Si", 0.3333, 0.6667, 0.3772], ["Si", 0.3333, 0.1667, 0.3772], ["Si", 0.5, 0.5, 0.3772], ["Si", 0.6667, 0.8333, 0.3772], ["Si", 0.5, 1.0, 0.3772], ["Si", 0.6667, 0.3333, 0.3772], ["Si", 0.8333, 0.6667, 0.3772], ["Si", 0.8333, 0.1667, 0.3772], ["C", 0.1667, 0.6667, 0.3634], ["C", 0.3333, 0.0, 0.3634], ["C", 0.1667, 0.1667, 0.3634], ["C", 0.3333, 0.5, 0.3634], ["C", 0.5, 0.8333, 0.3634], ["C", 0.5, 0.3333, 0.3634], ["C", 0.6667, 0.6667, 0.3634], ["C", 0.8333, 0.0, 0.3634], ["C", 0.6667, 0.1667, 0.3634], ["C", 0.8333, 0.5, 0.3634], ["C", 0.0, 0.8333, 0.3634], ["C", 0.0, 0.3333, 0.3634], ["H", 0.1667, 0.6667, 0.3402], ["H", 0.3333, 0.0, 0.3402], ["H", 0.1667, 0.1667, 0.3402], ["H", 0.3333, 0.5, 0.3402], ["H", 0.5, 0.8333, 0.3402], ["H", 0.5, 0.3333, 0.3402], ["H", 0.6667, 0.6667, 0.3402], ["H", 0.8333, 0.0, 0.3402], ["H", 0.6667, 0.1667, 0.3402], ["H", 0.8333, 0.5, 0.3402], ["H", 0.0, 0.8333, 0.3402], ["H", 0.0, 0.3333, 0.3402], ["Si", 0.0041, 0.5019, 0.999], ["Si", 0.1704, 0.8367, 0.9998], ["Si", 0.9989, 0.0028, 0.9998], ["Si", 0.1652, 0.3328, 0.0014], ["Si", 0.3343, 0.672, 0.9984], ["Si", 0.3339, 0.1696, 0.0003], ["Si", 0.5008, 0.5037, 0.0018], ["Si", 0.6708, 0.8342, 0.9993], ["Si", 0.4999, 0.0031, 0.0005], ["Si", 0.6616, 0.3348, 0.999], ["Si", 0.8324, 0.6654, 0.0004], ["Si", 0.8344, 0.1701, 0.0014], ["C", 0.1677, 0.6687, 0.0133], ["C", 0.3342, 0.0036, 0.014], ["C", 0.1667, 0.1666, 0.0139], ["C", 0.3326, 0.5036, 0.0126], ["C", 0.5027, 0.8355, 0.0126], ["C", 0.4986, 0.3358, 0.0146], ["C", 0.6676, 0.6677, 0.0144], ["C", 0.8331, 0.0019, 0.0141], ["C", 0.6662, 0.1699, 0.013], ["C", 0.8343, 0.499, 0.0122], ["C", 0.0009, 0.835, 0.0126], ["C", 0.0013, 0.3367, 0.0144], ["Si", 0.1669, 0.6668, 0.0544], ["Si", 0.3333, 0.0007, 0.0548], ["Si", 0.1664, 0.166, 0.0549], ["Si", 0.3329, 0.501, 0.0545], ["Si", 0.5006, 0.8335, 0.0542], ["Si", 0.4998, 0.3335, 0.0551], ["Si", 0.6669, 0.6669, 0.055], ["Si", 0.8331, 0.9999, 0.0548], ["Si", 0.6663, 0.1673, 0.0545], ["Si", 0.8335, 0.4994, 0.0542], ["Si", 0.0004, 0.8338, 0.0544], ["Si", 0.0003, 0.3343, 0.055], ["C", 0.1667, 0.5, 0.0684], ["C", 0.3333, 0.8333, 0.0684], ["C", 0.1667, 1.0, 0.0684], ["C", 0.3333, 0.3333, 0.0684], ["C", 0.5, 0.6667, 0.0684], ["C", 0.5, 0.1667, 0.0684], ["C", 0.6667, 0.5, 0.0684], ["C", 0.8333, 0.8333, 0.0684], ["C", 0.6667, 1.0, 0.0684], ["C", 0.8333, 0.3333, 0.0684], ["C", 0.0, 0.6667, 0.0684], ["C", 0.0, 0.1667, 0.0684], ["Si", 0.1667, 0.5, 0.1096], ["Si", 0.3333, 0.8333, 0.1096], ["Si", 0.1667, 1.0, 0.1096], ["Si", 0.3333, 0.3333, 0.1096], ["Si", 0.5, 0.6667, 0.1096], ["Si", 0.5, 0.1667, 0.1096], ["Si", 0.6667, 0.5, 0.1096], ["Si", 0.8333, 0.8333, 0.1096], ["Si", 0.6667, 1.0, 0.1096], ["Si", 0.8333, 0.3333, 0.1096], ["Si", 0.0, 0.6667, 0.1096], ["Si", 0.0, 0.1667, 0.1096], ["C", 0.1667, 0.6667, 0.1233], ["C", 0.3333, 0.0, 0.1233], ["C", 0.1667, 0.1667, 0.1233], ["C", 0.3333, 0.5, 0.1233], ["C", 0.5, 0.8333, 0.1233], ["C", 0.5, 0.3333, 0.1233], ["C", 0.6667, 0.6667, 0.1233], ["C", 0.8333, 0.0, 0.1233], ["C", 0.6667, 0.1667, 0.1233], ["C", 0.8333, 0.5, 0.1233], ["C", 0.0, 0.8333, 0.1233], ["C", 0.0, 0.3333, 0.1233], ["Si", 0.1667, 0.6667, 0.1644], ["Si", 0.3333, 0.0, 0.1644], ["Si", 0.1667, 0.1667, 0.1644], ["Si", 0.3333, 0.5, 0.1644], ["Si", 0.5, 0.8333, 0.1644], ["Si", 0.5, 0.3333, 0.1644], ["Si", 0.6667, 0.6667, 0.1644], ["Si", 0.8333, 0.0, 0.1644], ["Si", 0.6667, 0.1667, 0.1644], ["Si", 0.8333, 0.5, 0.1644], ["Si", 0.0, 0.8333, 0.1644], ["Si", 0.0, 0.3333, 0.1644], ["C", 1.0, 0.5, 0.1779], ["C", 0.1667, 0.8333, 0.1779], ["C", 0.0, 0.0, 0.1779], ["C", 0.1667, 0.3333, 0.1779], ["C", 0.3333, 0.6667, 0.1779], ["C", 0.3333, 0.1667, 0.1779], ["C", 0.5, 0.5, 0.1779], ["C", 0.6667, 0.8333, 0.1779], ["C", 0.5, 1.0, 0.1779], ["C", 0.6667, 0.3333, 0.1779], ["C", 0.8333, 0.6667, 0.1779], ["C", 0.8333, 0.1667, 0.1779], ["Si", 1.0, 0.5, 0.2192], ["Si", 0.1667, 0.8333, 0.2192], ["Si", 0.0, 0.0, 0.2192], ["Si", 0.1667, 0.3333, 0.2192], ["Si", 0.3333, 0.6667, 0.2192], ["Si", 0.3333, 0.1667, 0.2192], ["Si", 0.5, 0.5, 0.2192], ["Si", 0.6667, 0.8333, 0.2192], ["Si", 0.5, 1.0, 0.2192], ["Si", 0.6667, 0.3333, 0.2192], ["Si", 0.8333, 0.6667, 0.2192], ["Si", 0.8333, 0.1667, 0.2192], ["C", 0.1667, 0.6667, 0.2329], ["C", 0.3333, 0.0, 0.2329], ["C", 0.1667, 0.1667, 0.2329], ["C", 0.3333, 0.5, 0.2329], ["C", 0.5, 0.8333, 0.2329], ["C", 0.5, 0.3333, 0.2329], ["C", 0.6667, 0.6667, 0.2329], ["C", 0.8333, 0.0, 0.2329], ["C", 0.6667, 0.1667, 0.2329], ["C", 0.8333, 0.5, 0.2329], ["C", 0.0, 0.8333, 0.2329], ["C", 0.0, 0.3333, 0.2329], ["H", 0.1667, 0.6667, 0.2562], ["H", 0.3333, 0.0, 0.2562], ["H", 0.1667, 0.1667, 0.2562], ["H", 0.3333, 0.5, 0.2562], ["H", 0.5, 0.8333, 0.2562], ["H", 0.5, 0.3333, 0.2562], ["H", 0.6667, 0.6667, 0.2562], ["H", 0.8333, 0.0, 0.2562], ["H", 0.6667, 0.1667, 0.2562], ["H", 0.8333, 0.5, 0.2562], ["H", 0.0, 0.8333, 0.2562], ["H", 0.0, 0.3333, 0.2562], ["O", 0.9096, 0.9076, 0.8515], ["Ta", 0.9968, 0.1842, 0.9413], ["O", 0.8139, 0.1074, 0.9149], ["O", 0.5203, 0.0252, 0.6316], ["Ta", 0.8539, 0.8267, 0.9417], ["O", 0.9867, 0.7968, 0.9179], ["O", 0.1503, 0.312, 0.966], ["Si", 0.9629, 0.4642, 0.7922], ["O", 0.6859, 0.8227, 0.632], ["O", 0.2609, 0.0513, 0.6809], ["O", 0.6431, 0.7041, 0.7853], ["O", 0.1995, 0.6534, 0.7303], ["Si", 0.791, 0.8306, 0.769], ["O", 0.1949, 0.8439, 0.9647], ["Ta", 0.9799, 0.8078, 0.8284], ["N", 0.9405, 0.5773, 0.7078], ["O", 0.825, 0.6135, 0.8282], ["Ta", 0.2008, 0.3188, 0.8861], ["O", 0.5659, 0.3491, 0.8292], ["N", 0.1777, 0.3472, 0.6366], ["O", 0.3694, 0.1177, 0.7954], ["O", 0.8485, 0.1788, 0.9662], ["Ta", 0.1965, 0.0979, 0.725], ["Ta", 0.3505, 0.8533, 0.9401], ["O", 0.9076, 0.8614, 0.7948], ["O", 0.7754, 0.4154, 0.8664], ["O", 0.2702, 0.9139, 0.9083], ["Si", 0.1097, 0.624, 0.6991], ["N", 0.6678, 0.3196, 0.6346], ["O", 0.133, 0.1809, 0.6935], ["O", 0.1448, 0.5121, 0.6812], ["Si", 0.6517, 0.0478, 0.9003], ["N", 0.4358, 0.389, 0.6822], ["O", 0.318, 0.2913, 0.8578], ["N", 0.773, 0.9642, 0.7521], ["Ta", 0.6363, 0.4678, 0.6577], ["O", 0.1516, 0.1017, 0.8201], ["O", 0.2183, 0.4848, 0.8625], ["O", 0.5168, 0.9075, 0.9144], ["O", 0.6373, 0.3484, 0.6903], ["Si", 0.056, 0.1808, 0.8225], ["O", 0.6284, 0.4695, 0.7364], ["N", 0.9869, 0.0076, 0.9614], ["O", 0.5136, 0.8878, 0.7197], ["O", 0.608, 0.4113, 0.9098], ["O", 0.859, 0.2018, 0.7241], ["Si", 0.2242, 0.5056, 0.8277], ["Si", 0.1657, 0.8893, 0.6668], ["O", 0.5133, 0.4871, 0.63], ["Si", 0.7172, 0.3582, 0.8986], ["O", 0.3383, 0.3612, 0.9155], ["Si", 0.2653, 0.9542, 0.7826], ["Ta", 0.8757, 0.0123, 0.8802], ["O", 0.7128, 0.6449, 0.6799], ["O", 0.9783, 0.9777, 0.6321], ["O", 0.0802, 0.3822, 0.9172], ["O", 0.0224, 0.5038, 0.9634], ["Ta", 0.3657, 0.2689, 0.8178], ["O", 0.022, 0.4952, 0.6316], ["Si", 0.5202, 0.3583, 0.7115], ["Si", 0.1632, 0.4975, 0.6466], ["N", 0.1076, 0.1608, 0.7514], ["Ta", 0.4785, 0.3523, 0.9423], ["O", 0.6228, 0.1825, 0.8994], ["Si", 0.1082, 0.7886, 0.8988], ["Si", 0.6665, 0.1612, 0.6463], ["O", 0.6934, 0.8259, 0.9643], ["Ta", 0.9387, 0.1664, 0.7601], ["O", 0.8136, 0.6496, 0.6318], ["O", 0.1261, 0.6511, 0.9129], ["O", 0.3225, 0.1773, 0.6307], ["O", 0.3697, 0.8821, 0.7761], ["O", 0.4858, 0.9999, 0.9648], ["O", 0.8087, 0.1644, 0.6312], ["O", 0.3939, 0.2274, 0.7306], ["O", 0.4081, 0.6214, 0.7589], ["O", 0.7, 0.0103, 0.869], ["O", 0.4357, 0.4234, 0.7903], ["Ta", 0.8365, 0.5864, 0.7383], ["O", 0.0137, 0.1988, 0.8556], ["O", 0.7798, 0.8471, 0.9054], ["O", 0.1748, 0.8586, 0.6325], ["O", 0.3425, 0.1862, 0.9642], ["O", 0.501, 0.5039, 0.9654], ["O", 0.338, 0.6924, 0.9624], ["O", 0.9855, 0.3619, 0.7702], ["O", 0.6317, 0.3355, 0.964], ["Ta", 0.8296, 0.824, 0.6586], ["N", 0.0597, 0.1301, 0.9043], ["O", 0.2054, 0.7809, 0.6838], ["O", 0.8276, 0.6669, 0.9648], ["O", 0.8013, 0.9397, 0.6874], ["O", 0.8489, 0.7672, 0.7424], ["O", 0.3884, 0.6155, 0.8156], ["O", 0.93, 0.5727, 0.7725], ["O", 0.1975, 0.9504, 0.7504], ["O", 0.1066, 0.5438, 0.8134], ["O", 0.1884, 0.3467, 0.8135], ["Si", 0.4738, 0.5906, 0.7885], ["O", 0.3063, 0.6396, 0.6327], ["Ta", 0.7203, 0.0223, 0.7102], ["Ta", 0.3771, 0.7687, 0.7462], ["Ta", 0.2627, 0.2515, 0.6621], ["O", 0.8182, 0.3756, 0.812], ["O", 0.6672, 0.1118, 0.6798], ["O", 0.8589, 0.4252, 0.9184], ["O", 0.0712, 0.7823, 0.8644], ["Si", 0.7406, 0.4369, 0.8336], ["Si", 0.0239, 0.4928, 0.9282], ["O", 0.0016, 0.844, 0.6764], ["O", 0.9191, 0.1259, 0.8018], ["O", 0.1483, 0.8477, 0.8061]]}, "definitions": "The barrier for holes is the channel's valence edge less the insulator's, and that for electrons is the insulator's conduction edge less the channel's. By our own rule, the glass's valence edge passes over one filled level for every 20 anions, which in oxides usually puts it 0.2 to 0.7 eV under the highest, and with nitrogen can put it further. Its conduction edge passes over up to as many empty levels that are spread over fewer than ten atoms.", "run_times": ["r²SCAN and HSE06 on the channel's crystal (8 atoms): 8 s on 16 vCPUs (Intel Xeon).", "melt, quench and vibrations of the glass with PET-MAD, 6 runs (107 atoms): 2,102 to 2,209 s each on 4 vCPUs (AMD EPYC).", "r²SCAN relaxation of the glass in the DFT code, 6 runs (107 atoms): 176 to 230 s each on 16 vCPUs (AMD EPYC, Intel Xeon).", "levels of the glass in the DFT code, once with HSE06 and twice with dielectric-dependent PBE0, 6 runs (107 atoms): 232 to 495 s each on 16 vCPUs (AMD EPYC, Intel Xeon).", "melt and quench of the insulator on the channel with PET-MAD, 10 runs (280 atoms): 1,139 to 3,876 s each on 16 vCPUs (AMD EPYC).", "r²SCAN relaxation of the stack in the DFT code, 10 runs (376 atoms): 168 to 391 s each on 16 vCPUs (AMD EPYC)."]}